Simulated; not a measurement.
{"formula": "GdSbBr6", "space_group": "C2", "property": "effective masses", "method": {"name": "r²SCAN+rVV10 without spin–orbit coupling or phonons, as the bare bands' conductivity masses, averaged over each edge's carriers at 300 K", "program": "The DFT code and BoltzTraP2 26.3.1"}, "notes": ["The layers lie in the ab plane.", "A carrier's mass is the harmonic mean over directions.", "The distance to the next band is the least at one k-point, among the states within 0.1 eV of the edge.", "A density-of-states mass is that of one band with both spins which would hold as many carriers.", "Spin–orbit coupling on its heavy atoms can change the masses markedly.", "The moments are held in their order, which a real crystal may have lost at 300 K. Another order, even of nearly the same energy, can halve or double a heavy mass.", "Values are capped at 50 mₑ. A heavier mass is only rough, and the interpolation's noise can make it far too light.", "Coordinates of k are in the reciprocal axes of the conventional cell.", "The remaining notes are on the crystal's structure and ground state.", "The gap of a halide in r²SCAN+rVV10 is typically 25 to 35% too narrow, by our tests.", "With spin–orbit coupling a gap in r²SCAN+rVV10 is usually too narrow, so it needn't be nearer the real one than the gap without.", "r²SCAN+rVV10 can choose the wrong magnetic order, or give one to a crystal that really has none."], "caution": "Some of these results are doubtful; see the notes after them.", "values": {"electron_mass_mₑ": "over 50", "electron_masses_by_direction_mₑ": {"at 2° from a": "over 50", "along b": "over 50", "at 2° from the normal to the ab plane": "over 50"}, "electron_mass_within_layers_mₑ": "over 50", "electron_density_of_states_mass_mₑ": 31, "effective_density_of_conduction_states_at_300_K_per_cm3": 4.4e+21, "conduction_bottom_at": "zone-boundary point k = (0.5, 0.5, −0.5)", "distance_to_the_next_conduction_band_of_its_spin_eV": 0.0, "distance_to_the_conduction_bottom_of_the_other_spin_eV": 0.54, "hole_mass_mₑ": 2.0, "hole_masses_by_direction_mₑ": {"at 19° from the normal to the bc plane": 1.2, "at 19° from c": 2.7, "along b": 3.4}, "hole_mass_within_layers_mₑ": 2.1, "hole_density_of_states_mass_mₑ": 3.2, "effective_density_of_valence_states_at_300_K_per_cm3": 1.5e+20, "valence_top_at": "near k = (0.24, 0, 0.26)", "distance_to_the_next_valence_band_of_its_spin_eV": 0.74, "distance_to_the_valence_top_of_the_other_spin_eV": 0.01}, "structure": {"cell": {"a": 7.097, "b": 12.269, "c": 6.752, "beta": 110.35}, "sites": [["Gd", "2a", 0, 0, 0], ["Sb", "2a", 0, 0.3328, 0], ["Br", "4c", 0.2366, 0.1672, 0.2562], ["Br", "4c", 0.2444, 0.3376, 0.7501], ["Br", "4c", 0.2471, 0.9944, 0.7495]], "relaxed_in": "r²SCAN+rVV10", "starting_structure": "a calculated one from the Open Quantum Materials Database"}, "ground_state": {"method": "r²SCAN+rVV10", "program": "dft", "energy_above_hull_meV_per_atom": 23, "magnetic_order": "ferromagnetic", "kind_of_order_is_decided_in_this_method": false}, "notes_on_the_results": {"notes": ["Electrons, whose edge lies at the zone-boundary point k = (0.5, 0.5, −0.5): 180 mₑ at 2° from a, 200 along b and 1000 at 2° from the normal to the ab plane, with a harmonic mean of 260. Within the layers the mass runs from 180 mₑ along a to 200 along b, with a harmonic mean of 190. Their density-of-states mass, that of one band with both spins which would hold as many carriers as all their valleys do, is 31.3 mₑ. At the edge's own wavevector, the next band of its spin lies 0.03 eV higher. Among the states within 0.1 eV of the edge, that vertical distance falls to zero. The other spin's edge lies about 0.54 eV higher.", "HSE06 puts the conduction bottom in the other spin, so the electrons' masses may differ from these.", "The conduction bottom is probably gadolinium's empty 4f level, as it chiefly was in 161 of the 162 similar crystals with such heavy electrons whose edges we analysed. The electrons' masses then depend strongly on where that level falls, and in one repeat a second code's was nearly three times as heavy.", "The remaining notes are on the crystal's structure and ground state.", "The magnetic order is undecided, since the lowest states are too close to rank with confidence."], "on_the_method": {"known_error": "We have no test on magnets or on bands as narrow as its electrons', whose masses depend strongly on the functional, and whose real carriers often hop as small polarons."}}, "run_times": {"this_property": ["r²SCAN+rVV10 single point with band energies, 6 runs (8 atoms, 160 k-points, spin-polarised): from 11 s (bands at 64 k-points) to 46 s (bands at 320 k-points) on 16 vCPUs, summing to 2.5 min.", "BoltzTraP2, band interpolation and Boltzmann transport (8 atoms, 9 bands, 571 irreducible k-points): 9 s on 4 vCPUs (AMD EPYC).", "Together these used 41 vCPU-minutes."]}}